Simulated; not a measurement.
{"material": "amorphous H₅₀Si₃₂N₁₈ at 1.859 g/cm³", "nominal_atomic_percent": {"H": 50.0, "N": 18.0, "Si": 32.0}, "how_its_cells_were_made": "Learned potentials (NEPs) cooled 6 melts of about 155 atoms (starting temperature 2700 to 3400 K) at 6.1 to 30 K/ps, at the stated density. Of several coolings of each, the amorphous one of lowest energy was annealed by the learned potential PET-MAD. The amorphous ones were 6 from the NEP fitted to PBEsol. VASP, in r²SCAN+rVV10 without spin, then relaxed each glass's atoms at 0 K. Springs hindered gas molecules from forming while it was hot. The density is an input. So fast a quench leaves far more dangling bonds than a real film has, and the composition may really crystallise or unmix.", "remarks": ["Some of these results are doubtful; see the notes after them."], "cell": "Number 1 of 4. One cell's values scatter about the glass's.", "atoms_in_the_cell": {"H": 78, "N": 28, "Si": 50}, "structure": {"method": "A learned potential's quench, last relaxed in r²SCAN+rVV10 by our DFT code.", "cubic_cell_side_angstrom": 11.876, "positions_angstrom": {"H": [[7.1, 11.29, 6.57], [9.31, 10.31, 0.51], [5.19, 8.11, 0.12], [11.27, 3.79, 11.83], [6.98, 2.72, 4.22], [11.3, 11.3, 6.12], [10.51, 9.92, 8.4], [5.13, 5.31, 3.98], [8.28, 8.16, 2.34], [8.79, 2.86, 5.75], [9.28, 11.17, 10.04], [1.99, 2.88, 11.16], [6.73, 2.26, 10.58], [1.16, 9.49, 8.71], [2.87, 4.19, 4.88], [5.7, 0.69, 0.5], [9.96, 3.06, 7.8], [1.66, 11.31, 11.74], [3.95, 4.1, 2.29], [2.01, 3.43, 7.47], [5.42, 8.27, 7.65], [4.98, 6.4, 6.12], [2.08, 8.79, 10.82], [5.29, 9.59, 9.2], [6.95, 1.54, 6.38], [5.93, 3.28, 1.15], [0.02, 2.58, 1.49], [1.46, 5.27, 9.32], [5.22, 10.21, 5.36], [5.89, 0.75, 4.94], [5.91, 11.83, 9.88], [2.98, 10.89, 9.42], [11.08, 0.3, 8.46], [3.47, 11.46, 0.67], [2.01, 0.43, 2.37], [5.56, 1.91, 8.47], [10.33, 8.22, 6.98], [10.76, 6.06, 6.01], [5.17, 11.71, 7.13], [11.85, 5.85, 7.58], [7.08, 6.13, 4.44], [9.17, 10.2, 6.12], [0.54, 1.56, 10.01], [11.63, 3.47, 6.6], [3.26, 8.5, 8.52], [1.56, 8.69, 6.86], [3.95, 1.57, 10.67], [11.31, 4.33, 9.46], [1.0, 5.5, 5.75], [9.9, 1.64, 0.51], [4.69, 2.64, 3.93], [6.61, 1.8, 2.47], [7.29, 10.03, 4.21], [9.05, 4.93, 6.14], [3.5, 2.23, 1.08], [9.21, 0.54, 7.08], [4.48, 10.46, 11.27], [8.75, 4.82, 4.2], [7.58, 9.23, 8.08], [3.97, 4.41, 6.78], [0.68, 3.92, 4.01], [11.35, 0.33, 0.23], [7.23, 3.98, 2.53], [1.4, 4.0, 1.39], [0.72, 7.95, 0.48], [9.85, 6.58, 8.48], [6.24, 8.23, 2.35], [7.81, 2.13, 8.41], [8.02, 0.31, 11.48], [3.01, 4.16, 9.11], [1.23, 5.71, 11.58], [4.23, 8.71, 2.05], [1.65, 1.95, 3.88], [11.69, 8.04, 5.05], [10.61, 1.82, 5.25], [7.99, 2.64, 0.78], [10.93, 5.29, 3.48], [3.62, 6.37, 10.07]], "N": [[5.5, 5.88, 1.43], [3.45, 1.01, 5.51], [8.13, 4.8, 8.55], [9.79, 5.84, 10.96], [9.34, 8.5, 10.24], [7.65, 7.3, 0.3], [9.7, 10.05, 3.2], [7.38, 11.27, 1.93], [7.48, 6.9, 6.79], [4.61, 0.27, 2.83], [8.57, 0.35, 4.51], [7.17, 4.77, 11.3], [10.86, 7.64, 2.33], [9.26, 5.25, 1.65], [1.83, 8.17, 2.84], [6.6, 4.11, 6.44], [5.45, 4.87, 8.9], [0.02, 7.43, 9.7], [7.06, 9.82, 11.15], [11.6, 10.03, 10.74], [9.24, 3.08, 10.35], [9.13, 7.64, 4.64], [9.56, 2.73, 2.92], [10.81, 0.63, 2.86], [4.87, 2.27, 7.81], [6.96, 7.21, 9.57], [4.29, 4.14, 11.33], [0.17, 10.17, 1.72]], "Si": [[7.72, 8.26, 10.74], [10.21, 7.08, 9.81], [8.21, 10.89, 3.43], [7.34, 7.5, 5.05], [4.09, 0.86, 7.14], [3.19, 9.27, 2.97], [5.2, 3.92, 7.43], [2.62, 7.61, 7.5], [0.27, 10.97, 0.18], [0.83, 8.92, 10.02], [10.61, 1.93, 1.76], [11.21, 10.87, 3.06], [7.84, 5.26, 6.88], [8.5, 11.52, 6.13], [8.52, 5.85, 0.23], [4.66, 1.2, 4.29], [0.9, 6.41, 8.58], [3.4, 2.64, 11.54], [9.48, 8.34, 3.14], [1.05, 5.43, 1.15], [10.13, 9.98, 9.83], [0.52, 11.09, 5.12], [10.48, 4.25, 10.68], [10.46, 7.48, 5.71], [9.82, 1.44, 4.06], [8.65, 4.18, 2.89], [5.64, 10.44, 10.35], [5.63, 4.52, 0.43], [6.82, 7.95, 7.95], [3.19, 11.44, 2.12], [7.8, 3.02, 11.26], [6.93, 5.47, 9.55], [2.39, 11.55, 8.21], [6.11, 7.46, 1.1], [2.25, 10.1, 6.32], [0.5, 1.0, 8.63], [2.27, 6.46, 2.89], [0.88, 2.59, 6.97], [4.01, 4.95, 9.83], [7.97, 10.89, 0.34], [6.06, 0.54, 1.93], [3.72, 6.99, 5.57], [4.11, 9.24, 5.12], [1.73, 1.28, 5.2], [1.63, 4.95, 4.53], [4.37, 5.47, 2.72], [0.44, 8.46, 1.83], [7.31, 2.75, 5.64], [8.79, 3.21, 8.68], [10.85, 5.9, 2.13]]}}, "density": {"method": "It's an input.", "g_per_cm3": 1.86}, "pressure": {"method": "The static pressure at that density, in r²SCAN+rVV10 by our DFT code.", "known_error": "It was within 1.5 GPa of VASP's in 19 films. It depends on the quench, and isn't a prediction of a deposited film's stress.", "gpa": 2.3}, "thermal_conductivity": {"method": "Calculated by the harmonic theory of Allen and Feldman, in r²SCAN+rVV10 without spin, by our plane-wave PAW DFT code. That relaxed the cell's atoms again at its volume, to 0.003 eV/Å, and found its force constants by perturbation theory, at 500 eV and the k-point (¼, ¼, ¼). They were interpolated to 4×4×4 wavevectors, with the long-ranged forces of the Born charges. A mode's diffusivity sums its couplings to the others by the heat flux, and we gave that sum's delta function a Gaussian's standard deviation of 1.5 meV, which is four spacings of the lower half of the modes. The modes have Bose–Einstein statistics, and the structure is frozen at every temperature. Anharmonicity, the long free paths of sound waves, any electrons' heat and a film's interfaces are left out.", "known_error": "It failed its check, and can read far too low. For 17 films of silicon nitride, silicon and carbon at room temperature, it gave a median 0.7 of the measured value, and 0.4 to 1.0 for eight in ten. It told them apart no better than one constant does. Hydrogenated silicon came out at a third of the measured value, and a bulk diamond-like carbon at under a tenth. Three carbon films read 0.8 to 1.5 at room temperature, and 0.4 to 0.9 at 100 K.", "at_300_k_w_per_m_k": 0.476, "along_x_y_and_z_at_300_k_w_per_m_k": [0.497, 0.474, 0.457], "by_temperature_w_per_m_k": {"100 K": 0.261, "150 K": 0.339, "200 K": 0.394, "250 K": 0.439, "300 K": 0.476, "400 K": 0.532, "500 K": 0.568, "600 K": 0.592}}, "dielectric_response": {"method": "Perturbation theory in r²SCAN+rVV10 by our DFT code, on a shifted 2×2×2 mesh, with the ions' part from the harmonic modes at Γ. One soft mode can dominate that part in a cell.", "known_error": "These weren't checked against measurements, and defect levels in a quenched cell's gap can inflate them. In 16 cells the electronic constant was a median 7% above that of a method in VASP, and the static one 11%.", "electronic_dielectric_constant": 4.15, "static_dielectric_constant": 6.42, "mean_born_charges_e": {"H": -0.43, "N": -2.43, "Si": 2.03}}, "notes_on_the_results": {"remarks": ["At this density 2 of the 6 melts ended with a large hole, or with no network that runs through the cell in all three directions, and are left out.", "The cells together hold free molecules, which a real film might lose: 2 H4Si."]}, "run_times": ["r²SCAN+rVV10 relaxation, perturbation theory with a field and Allen–Feldman sums in our DFT code (156 atoms): 2,062 s on 16 vCPUs (AMD EPYC)."]}